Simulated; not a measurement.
{"formula": "C16H40CuN14", "space_group": "I4/m", "property": "Bader charges", "method": {"name": "r²SCAN+rVV10, with Bader's analysis of the density", "program": "our DFT code", "known_error": "In our tests on over 100 crystals, our DFT code's and VASP's mean charges of an element differed by 0.01 e in the median, and by about 0.3 e at most, in perchlorates, where our DFT code's match a calculation with all the electrons."}, "notes": ["Sites are numbered by element in the order of the structure's list, and are given only where an element's atoms differ by 0.05 e or more.", "A Bader charge is not an oxidation state: in a salt it's usually smaller, and in an alloy it also counts how the atoms share the space.", "Our own script averages the atoms' charges, and gives any maximum of the density on a bond between two like atoms of a non-metal or metalloid to those atoms.", "The remaining notes are on the crystal's structure and ground state.", "r²SCAN makes azides too stable beside N₂. So an azide can seem stable though the real one would release energy by giving off N₂.", "Without a U, the gap in r²SCAN+rVV10 of a compound with moments on an open d shell can be several times too narrow.", "r²SCAN+rVV10 can choose the wrong magnetic order, or give one to a crystal that really has none."], "caution": "The crystal's structure or ground state is in some doubt; see the notes after the results.", "values": {"mean_charges_e": {"Cu": 1.05, "C": 0.1, "N": -0.34, "H": 0.05}, "charges_of_unlike_sites_e": {"C1": 0.24, "C2": -0.03, "N1": -1.0, "N2": -0.34, "N3": -0.23, "N4": -0.13, "H1": 0.04, "H2": 0.09, "H3": 0.05, "H4": 0.06, "H5": 0.03}, "mean_basin_volumes_Å3": {"Cu": 14.9, "C": 8.9, "N": 13.3, "H": 5.9}}, "structure": {"cell": {"a": 10.243, "c": 11.731}, "sites": [["Cu", "2a", 0, 0, 0], ["C", "16i", 0.031, 0.3862, 0.328], ["C", "16i", 0.0622, 0.2593, 0.2683], ["N", "4d", 0, 0.5, 0.25], ["N", "8h", 0.0703, 0.8209, 0], ["N", "8h", 0.1845, 0.7979, 0], ["N", "8h", 0.2307, 0.294, 0], ["H", "16i", 0.019, 0.778, 0.2179], ["H", "16i", 0.0536, 0.6253, 0.3835], ["H", "16i", 0.0849, 0.1879, 0.3344], ["H", "16i", 0.081, 0.6126, 0.1196], ["H", "16i", 0.1471, 0.2674, 0.2126]], "relaxed_in": "r²SCAN+rVV10", "starting_structure": "a measured one from the Crystallography Open Database"}, "ground_state": {"method": "r²SCAN+rVV10", "program": "our DFT code", "energy_above_hull_meV_per_atom": 238, "magnetic_order": "ferromagnetic", "kind_of_order_is_decided_in_this_method": false}, "notes_on_the_results": {"notes": ["The basins leave out 6% of the cell, where the density is under 0.001 electrons per bohr³.", "The remaining notes are on the crystal's structure and ground state.", "Its volume ends 7% smaller than in the measured structure from which it began. The calculation leaves out thermal and zero-point expansion.", "The magnetic order is undecided, since the lowest states are too close to rank with confidence. The spins lie 9.3 Å or more apart and hardly couple, so they would be paramagnetic at all but the lowest temperatures."]}, "run_times": {"this_property": ["Our DFT code, r²SCAN+rVV10 single point with Bader charges (71 atoms, 4×4×4 k-mesh, spin-polarised): 56 s on 16 vCPUs (AMD EPYC)."]}}